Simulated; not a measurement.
{"formula": "RbUSe2F", "space_group": "P2_1/m", "property": "altermagnetism and spin splitting", "method": {"name": "r²SCAN+rVV10", "program": "dft", "known_error": "Its classing of a given order agreed with a second analysis for all 137 antiferromagnets in our tests, so it is as sure as the calculated order and structure."}, "notes": ["These values belong to the calculated collinear order, which may well not be the real one, and another order would have others.", "In the calculated order, spins are opposed in half of the U–U pairs at 4.26 Å. The real crystal's pattern can be another.", "The values leave out spin–orbit coupling.", "The remaining notes are on the crystal's structure and ground state.", "A partly filled 5f shell has several states in r²SCAN, and a calculation can end in one that is up to 0.1 eV per atom above the lowest, with another gap and another ranking of the magnetic orders.", "The moments on uranium are the spins alone, without the orbital moment, which opposes the spin and is usually as large or larger. The real moments on uranium, and their order, may be quite different, or they may vanish.", "r²SCAN puts the filled 5f levels of uranium too high and the empty ones too low, so the real gap may be much wider than r²SCAN's.", "With spin–orbit coupling a gap in r²SCAN+rVV10 is usually too narrow, so it needn't be nearer the real one than the gap without.", "r²SCAN+rVV10 can choose the wrong magnetic order, or give one to a crystal that really has none."], "structure": {"cell": {"a": 7.76, "b": 4.251, "c": 9.263, "beta": 106.3}, "sites": [["Rb", "2e", 0.2029, 0.25, 0.3136], ["U", "2e", 0.3142, 0.25, 0.8244], ["Se", "2e", 0.675, 0.25, 0.3702], ["Se", "2e", 0.6959, 0.25, 0.9632], ["F", "2e", 0.0316, 0.25, 0.7573]], "relaxed_in": "r²SCAN+rVV10", "starting_structure": "a calculated one from the Alexandria database"}, "values": {"is_altermagnet": false, "largest_spin_moment_within_a_sphere_μB": 1.61}, "ground_state": {"method": "r²SCAN+rVV10", "program": "dft", "energy_above_hull_meV_per_atom": 0, "magnetic_order": "antiferromagnetic"}, "notes_on_the_results": {"notes": ["It isn't an altermagnet, since an inversion takes one spin's atoms to the other's, which makes the two spins' bands the same at every k-point. None of the orders that were searched is one."]}}